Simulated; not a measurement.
{"formula": "Cs3Pr2TbTe6", "space_group": "C2/m", "property": "refractive index and optical absorption", "method": {"name": "r²SCAN+rVV10 by independent particles, moved to HSE06's gap, without excitons, local fields, phonons or spin–orbit coupling", "program": "our DFT code", "known_error": "We have no test with 4f electrons held in the core, and in our tests on 54 other crystals with direct gaps over 1.2 eV, it missed the refractive index measured below the gap by 3% on average."}, "notes": ["If p, d or f levels of Te form a band edge, spin–orbit coupling mixes them, which can brighten a weak or forbidden transition, though not one that parity forbids. The 4f electrons of Pr and Tb are held in the core, so every transition from or to them is missing, and the real crystal can absorb light below these onsets.", "The onsets share the error of HSE06's gap. In our tests on six semiconductors with 4f electrons in the core, HSE06's gap was narrower than the measured one, mostly an edge of absorption, by 0.35 eV on average and by up to 0.6.", "Coordinates of k are in the reciprocal axes of the conventional cell.", "The remaining notes are on the crystal's structure and ground state.", "Pr and Tb are calculated as trivalent, with their 4f electrons held in the core, so those moments and levels are left out. Their PAW files are pslibrary's, regenerated with an added f projector that was set by agreement with VASP.", "The gap in r²SCAN+rVV10 is typically 20 to 30% too narrow, by our tests.", "With spin–orbit coupling a gap in r²SCAN+rVV10 is usually too narrow, so it needn't be nearer the real one than the gap without.", "The ground state's values with spin–orbit coupling are our DFT code's without it, plus the changes that VASP finds in r²SCAN, since our DFT code can't add it with our PAW files that hold 4f electrons in the core."], "caution": "Some of these results are doubtful; see the notes after them.", "structure": {"cell": {"a": 7.98, "b": 13.823, "c": 9.267, "beta": 106.69}, "sites": [["Cs", "2a", 0, 0, 0], ["Cs", "4g", 0, 0.3302, 0], ["Pr", "4h", 0, 0.1663, 0.5], ["Tb", "2d", 0, 0.5, 0.5], ["Te", "4i", 0.2411, 0, 0.6973], ["Te", "8j", 0.2276, 0.3376, 0.6958]], "relaxed_in": "r²SCAN+rVV10", "starting_structure": "a calculated one from the Alexandria database"}, "values": {"refractive_index_at_long_wavelengths": 2.48, "electronic_permittivity": 6.13, "refractive_index_at_589_nm": 2.8, "refractive_index_at_589_nm_by_polarisation": {"perpendicular to the ab plane": 2.63, "along b": 2.88, "along a": 2.89}, "birefringence_at_long_wavelengths": 0.13, "birefringence_at_589_nm": 0.256, "abbe_number": null, "onset_of_direct_absorption_at_1_per_μm_eV": 2.61, "onset_above_band_gap_eV": 0.73, "onset_of_direct_absorption_at_10_per_μm_eV": 2.72, "direct_absorption_at_589_nm_per_μm": 0, "efficiency_of_an_ideal_solar_cell_0.5_μm_thick_by_direct_absorption_percent": 7.2}, "ground_state": {"method": "r²SCAN+rVV10", "program": "our DFT code", "energy_above_hull_meV_per_atom": 3, "magnetic_order_without_4f_moments": "none"}, "notes_on_the_results": {"notes": ["Every transition is moved up by 0.42 eV, which makes the least direct gap 2.43 eV, as in HSE06. The band gap in HSE06 is 1.89 eV, and without phonons nothing is absorbed between the two.", "The transition across r²SCAN+rVV10's least direct gap, at a point near k = (0.51, 0.33, −0.45), is forbidden or nearly so: its Kane energy 2|p|²/m is under 0.01 eV. The first transition at that point whose mean Kane energy is 1 eV or more lies 0.24 eV higher.", "The polarisations' onsets lie close together: their spread, from where one reaches 1 per μm to where all do, is 0.06 eV.", "Up to 9 eV, the mean ε₂, smoothed by 0.1 eV, has peaks of 9.9 at 3.1 eV and 9.0 at 5.1 eV.", "The mean index rises by 0.5093 from 656 to 486 nm, for an Abbe number of 3.5, which doesn't count, since the crystal absorbs at or near those wavelengths.", "Sunlight (AM1.5G) offers 17.3 mA/cm² above the band gap of 1.89 eV, of which a film 500 nm thick on a mirror, with no reflection at its front, absorbs 5.0 by direct transitions. With only the radiative loss of a perfect absorber with that gap, a film's efficiency would be 7.2%. With so indirect a gap a real film also absorbs with a phonon's help, as silicon does, and could be far more efficient.", "Spin–orbit coupling, which is left out, narrows the least direct gap by an estimated 0.12 eV, and may move the onsets by as much.", "The remaining notes are on the crystal's structure and ground state.", "The ground state's band edges weren't searched for again with spin–orbit coupling, so its gap with that may be too wide."]}, "run_times": {"this_property": ["Our DFT code, HSE06 single point with band energies (12 atoms, 3×3×3 k-mesh, bands at 8 k-points): 9.3 min on 16 vCPUs (Intel Xeon).", "Our DFT code, r²SCAN+rVV10 single point with independent-particle optics (12 atoms, 40 k-points, 20-point k-mesh for the optics, 175 bands, k·p interpolation between the k-points): 4.3 min on 4 vCPUs (Intel Xeon).", "Our DFT code, r²SCAN+rVV10 single point with independent-particle optics (12 atoms, 40 k-points, 1 k-point for the optics, 42 empty bands): 76 s on 4 vCPUs (Intel Xeon).", "Together these used 2.9 vCPU-hours."]}}